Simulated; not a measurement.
{"formula": "Gd3AlO6", "space_group": "Cmc2_1", "property": "effective masses", "method": {"name": "r²SCAN without spin–orbit coupling or phonons, as the bare bands' conductivity masses, averaged over each edge's carriers at 300 K", "program": "The DFT code and BoltzTraP2 26.3.1", "known_error": "We have no test on magnets, whose masses depend strongly on the functional."}, "notes": ["A carrier's mass is the harmonic mean over directions.", "The distance to the next band is the least at one k-point, among the states within 0.1 eV of the edge.", "Spin–orbit coupling on its heavy atoms can change the masses markedly.", "The moments are held in their order, which a real crystal may have lost at 300 K. Another order, even of nearly the same energy, can halve or double a heavy mass.", "Coordinates of k are in the reciprocal axes of the conventional cell.", "The remaining notes are on the crystal's structure and ground state.", "The gap in r²SCAN is typically 20 to 30% too narrow, by our tests.", "r²SCAN can choose the wrong magnetic order, or give one to a crystal that really has none."], "caution": "Some of these results are doubtful; see the notes after them.", "structure": {"cell": {"a": 8.952, "b": 11.218, "c": 5.43}, "sites": [["Gd", "4a", 0, 0.1042, 0], ["Gd", "8b", 0.1923, 0.3938, 0.0431], ["Al", "4a", 0, 0.3062, 0.58], ["O", "4a", 0, 0.2861, 0.2573], ["O", "4a", 0, 0.454, 0.7], ["O", "8b", 0.1518, 0.2394, 0.7399], ["O", "8b", 0.16, 0.0142, 0.2737]], "relaxed_in": "r²SCAN", "starting_structure": "a calculated one from the Open Quantum Materials Database"}, "values": {"electron_mass_mₑ": 2.9, "electron_masses_by_direction_mₑ": {"along a": 1.8, "along b": 4.4, "along c": 4.5}, "electron_density_of_states_mass_mₑ": 2.2, "effective_density_of_conduction_states_at_300_K_per_cm3": 8.2e+19, "conduction_bottom_at": "Γ", "distance_to_the_next_conduction_band_of_its_spin_eV": 0.19, "hole_mass_mₑ": 2.2, "hole_masses_by_direction_mₑ": {"along c": 0.94, "along b": 6.4, "along a": 8.1}, "hole_density_of_states_mass_mₑ": 3.3, "effective_density_of_valence_states_at_300_K_per_cm3": 1.5e+20, "valence_top_at": "zone-boundary point k = (0, 1, 0)", "distance_to_the_next_valence_band_of_its_spin_eV": 0.0}, "ground_state": {"method": "r²SCAN", "program": "dft", "energy_above_hull_meV_per_atom": 12, "magnetic_order": "antiferromagnetic", "kind_of_order_is_decided_in_this_method": false}, "notes_on_the_results": {"notes": ["The conduction bottom may be gadolinium's empty 4f level, as it chiefly was in 13 of the 29 crystals with Gd and a gap over 4 eV whose edges we analysed. The electrons' masses then depend strongly on where that level falls, and in one repeat a second code's was nearly three times as heavy.", "The remaining notes are on the crystal's structure and ground state.", "The magnetic order is undecided, since the lowest states are too close to rank with confidence.", "The gap depends on the order: in r²SCAN and on the same k-points, another state, with a net moment of 7.0 μB per formula unit, has a gap that is 0.08 eV narrower."]}, "run_times": {"this_property": ["r²SCAN single point with band energies, 5 runs (20 atoms, 180 k-points, spin-polarised): from 1.7 min (bands at 59 k-points) to 2.8 min (bands at 320 k-points) on 16 vCPUs (AMD EPYC), summing to 11 min.", "BoltzTraP2, band interpolation and Boltzmann transport (20 atoms, 28 bands, 572 irreducible k-points): 15 s on 4 vCPUs (AMD EPYC).", "Together these used 3.0 vCPU-hours."]}}